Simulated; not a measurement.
{"formula": "RbFeScS3", "space_group": "Cmcm", "property": "effective masses", "method": {"name": "r²SCAN without spin–orbit coupling or phonons, as the bare bands' conductivity masses, averaged over each edge's carriers at 300 K", "program": "The DFT code and BoltzTraP2 26.3.1", "known_error": "Our tests don't cover masses that fail their checks, or that are from a gap under 0.1 eV."}, "notes": ["Carrier masses, by BoltzTraP2 on the DFT code's bands in r²SCAN without spin–orbit coupling, whose gap is 0.07 eV. They are averaged over the carriers in all of a band edge's valleys at 300 K, with one relaxation time. The figures in these notes are only a guide, and aren't given as values.", "Values are capped at 50 mₑ. A heavier mass is only rough, and the interpolation's noise can make it far too light.", "The remaining notes are on the crystal's structure and ground state.", "r²SCAN's large moments can open a gap in a chalcogenide or pnictide of Fe, Co or Ni that is really a metal, as FeSe is, though a real gap may also be over twice as wide.", "r²SCAN can choose the wrong magnetic order, or give one to a crystal that really has none.", "r²SCAN puts the magnetic metals Cr, Fe and Co too low in energy beside many of their compounds, so this crystal's energy above the hull may be too high."], "caution": "Some of these results are doubtful; see the notes after them.", "structure": {"cell": {"a": 3.829, "b": 14.859, "c": 9.937}, "sites": [["Rb", "4c", 0, 0.2561, 0.25], ["Fe", "4c", 0, 0.529, 0.25], ["Sc", "4a", 0, 0, 0], ["S", "4c", 0, 0.941, 0.25], ["S", "8f", 0, 0.3868, 0.5577]], "relaxed_in": "r²SCAN", "starting_structure": "a calculated one from the Alexandria database"}, "values": {"electron_mass_mₑ": null, "hole_mass_mₑ": null}, "ground_state": {"method": "r²SCAN", "program": "dft", "energy_above_hull_meV_per_atom": 20, "magnetic_order": "antiferromagnetic"}, "notes_on_the_results": {"notes": ["Electrons: 0.82 mₑ along a, 2.78 along c and 78 along b, with a harmonic mean of 1.89. Their density-of-states mass, with all bands and valleys, is 3.43 mₑ. At the edge's own wavevector, the next band of its spin lies 0.12 eV higher. Among the states within 0.1 eV of the edge, that vertical distance falls to about 0.01 eV.", "Holes: 0.35 mₑ along a, 0.58 along c and 140 along b, with a harmonic mean of 0.66. Their density-of-states mass, with all bands and valleys, is 1.44 mₑ. At the edge's own wavevector, the next band of its spin lies 0.83 eV lower. Among the states within 0.1 eV of the edge, that vertical distance falls to about 0.67 eV.", "The magnetic cell is twice as large as the crystal's primitive cell. That folds the bands, so the next band can be the same one, brought from another wavevector.", "With a gap under 0.1 eV the masses are unsure, since a slight error in the levels could close it, or change a light mass greatly."]}, "run_times": {"this_property": ["r²SCAN single point with band energies, 6 runs (24 atoms, 160 k-points, spin-polarised): from 75 s (bands at 40 k-points) to 3.8 min (bands at 320 k-points) on 16 vCPUs (Intel Xeon), summing to 15 min.", "BoltzTraP2, band interpolation and Boltzmann transport (24 atoms, 12 bands, 716 irreducible k-points): 20 s on 4 vCPUs (AMD EPYC).", "Together these used 4.0 vCPU-hours."]}}